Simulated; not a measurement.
{"formula": "CeNdO2Cl2", "space_group": "P4mm", "property": "band gap", "method": {"name": "HSE06, without phonons or spin–orbit coupling", "program": "our DFT code", "known_error": "We have no test on such magnets, and in our tests on 44 magnetic insulators of 3d metals HSE06 missed the measured gap by 0.7 eV on average."}, "notes": ["The least direct gap is taken within one spin.", "Real 4f levels can lie within the gap, and absorb light below it.", "The remaining notes are on the crystal's structure and ground state.", "Nd is calculated as trivalent, with its 4f electrons held in the core, so their moment and levels are left out. Its PAW file is pslibrary's, regenerated with an added f projector that was set by agreement with VASP.", "r²SCAN+U can choose the wrong magnetic order, or give one to a crystal that really has none."], "caution": "The crystal's structure or ground state is in some doubt; see the notes after the results.", "structure": {"cell": {"a": 4.066, "c": 6.847}, "sites": [["Ce", "1a", 0, 0, 0], ["Nd", "1b", 0.5, 0.5, 0.3476], ["O", "2c", 0.5, 0, 0.1733], ["Cl", "1a", 0, 0, 0.5387], ["Cl", "1b", 0.5, 0.5, 0.7987]], "relaxed_in": "r²SCAN+U (U = 1 eV on Ce)", "starting_structure": "a calculated one from the Open Quantum Materials Database"}, "values": {"band_gap_eV": 3.44, "gap_type": "indirect, but nearly direct", "valence_top_at": "Z", "conduction_bottom_at": "Γ", "least_direct_gap_eV": 3.46, "least_direct_gap_at": "Γ", "sizes_of_the_largest_moments_within_atomic_spheres_μB": {"Ce": 0.94}}, "ground_state": {"method": "r²SCAN+U", "program": "our DFT code", "energy_above_hull_meV_per_atom": 0, "band_gap_eV": 1.46, "magnetic_order_without_the_4f_moments_of_Nd": "ferromagnetic", "kind_of_order_is_decided_in_this_method": false}, "notes_on_the_results": {"notes": ["Both edges belong to the majority spin.", "The remaining notes are on the crystal's structure and ground state.", "The magnetic order is undecided, since the lowest states are too close to rank with confidence.", "The gap depends on the order: in r²SCAN+U and on the same k-points, another state, with opposed spins and no net moment, has a gap that is 0.18 eV wider."]}, "run_times": {"this_property": ["Our DFT code, HSE06 single point with band energies (6 atoms, 75 k-points, bands at 7 k-points, spin-polarised): 1.8 min on 16 vCPUs (Intel Xeon)."]}}